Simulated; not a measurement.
{"formula": "Li5NpSe5", "space_group": "C2/m", "property": "refractive index and optical absorption", "method": {"name": "r²SCAN by independent particles, moved to HSE06's gap, without excitons, local fields, phonons or spin–orbit coupling", "program": "dft", "known_error": "We have no test on magnets, and in our tests on 54 other crystals with direct gaps over 1.2 eV, it missed the refractive index measured below the gap by 3% on average."}, "notes": ["In a magnet one shift for all transitions is crude, and those within an ion's own shell, which colour many such crystals, are missing. With Np, spin–orbit coupling could lower the edge by anything from almost nothing to about 1.2 eV, and no value from this spectrum is corrected for that. If p, d or f levels of Np form a band edge, spin–orbit coupling mixes them, which can brighten a weak or forbidden transition, though not one that parity forbids. r²SCAN misplaces the f levels of Np, so the transitions from or to them are unreliable.", "Spin–orbit coupling, which is left out, splits a partly filled f shell, and may change the gap and this spectrum markedly.", "The onsets share the error of HSE06's gap. We have no test on such magnets, and in our tests on four magnetic dioxides of actinides HSE06 missed the measured gap by 0.3 eV on average.", "The remaining notes are on the crystal's structure and ground state.", "A partly filled 5f shell has several states in r²SCAN, and a calculation can end in one that is up to 0.1 eV per atom above the lowest, with another gap and another ranking of the magnetic orders.", "The ground state's moments on neptunium are the spins alone, without the orbital moments that spin–orbit coupling brings. The real moments on neptunium, and their order, may be quite different, or they may vanish.", "r²SCAN puts the filled 5f levels of neptunium too high and the empty ones too low, so the real gap may be much wider than r²SCAN's.", "With spin–orbit coupling a gap in r²SCAN is usually too narrow, so it needn't be nearer the real one than the gap without.", "r²SCAN can choose the wrong magnetic order, or give one to a crystal that really has none."], "values": {"refractive_index_at_long_wavelengths": 2.81, "electronic_permittivity": 7.91, "refractive_index_at_589_nm": 2.65, "refractive_index_at_589_nm_by_polarisation": {"nearly perpendicular to the ab plane": 2.62, "along b": 2.66, "at 4° from a": 2.69}, "birefringence_at_long_wavelengths": 0.299, "birefringence_at_589_nm": 0.071, "abbe_number": null, "onset_of_direct_absorption_at_1_per_μm_eV": 0.98, "onset_above_band_gap_eV": 0.06, "onset_of_direct_absorption_at_10_per_μm_eV": 1.16, "direct_absorption_at_589_nm_per_μm": 15, "efficiency_of_an_ideal_solar_cell_0.5_μm_thick_by_direct_absorption_percent": 28.7}, "structure": {"cell": {"a": 12.639, "b": 5.543, "c": 7.695, "beta": 110.18}, "sites": [["Li", "2a", 0, 0, 0], ["Li", "4i", 0.3131, 0, 0.1882], ["Li", "4i", 0.3137, 0, 0.6314], ["Np", "2c", 0, 0, 0.5], ["Se", "2d", 0, 0.5, 0.5], ["Se", "4i", 0.1507, 0, 0.318], ["Se", "4i", 0.1711, 0, 0.8293]], "relaxed_in": "r²SCAN", "starting_structure": "a guess, made by putting other elements into a known structure and scaling its cell"}, "ground_state": {"method": "r²SCAN", "program": "dft", "energy_above_hull_meV_per_atom": 92, "magnetic_order": "antiferromagnetic"}, "notes_on_the_results": {"notes": ["Every transition is moved up by 0.24 eV, which makes the least direct gap 0.96 eV, as in HSE06. The band gap in HSE06 is 0.92 eV, and without phonons nothing is absorbed between the two.", "The transition across r²SCAN's least direct gap is weak: its Kane energy 2|p|²/m is 0.05 eV, as a mean over polarisations. No transition at that point up to 3.0 eV higher has a mean Kane energy of 1 eV.", "The polarisations' onsets lie close together: their spread, from where one reaches 1 per μm to where all do, is 0.08 eV.", "Up to 8 eV, the mean ε₂, smoothed by 0.1 eV, has peaks of 5.2 at 1.2 eV, 5.3 at 2.3 eV and 4.6 at 5.7 eV.", "Light of 589 nm lies above the direct gap, so the index there is the real part of a complex one, which we haven't tested and which can change fast with the wavelength. The mean index doesn't rise from 656 nm to 486, where it is 2.68 and 2.26, so it has no Abbe number.", "Sunlight (AM1.5G) offers 52.1 mA/cm² above the band gap of 0.92 eV, of which a film 500 nm thick on a mirror, with no reflection at its front, absorbs 49.5. With only the radiative loss of a perfect absorber with that gap, a film's efficiency would be 28.7%."]}, "run_times": {"this_property": ["HSE06 single point with band energies, 2 runs (22 atoms, 24 k-points, bands at 5 k-points, spin-polarised): 18 to 20 min each on 32 vCPUs (Intel Xeon).", "PBEsol+U single point, 6 runs (22 atoms, 9 k-points, spin-polarised): 24 s to 1.7 min each on 4 vCPUs (Intel Xeon), summing to 6.3 min.", "PBEsol+U single point (22 atoms, 9 k-points, spin-polarised): 40 s on 16 vCPUs (Intel Xeon).", "PBEsol+U search for the lowest filling of the orbitals (22 atoms, 9 k-points, spin-polarised, light settings): 11 min on 4 vCPUs (Intel Xeon).", "r²SCAN single point with independent-particle optics, 2 runs (22 atoms, 98 k-points, spin-polarised): 4.6 min (1 k-point for the optics, 56 empty bands) and 51 min (118 empty bands, k·p interpolation between the k-points) on 16 vCPUs (Intel Xeon).", "Together these used 36 vCPU-hours."]}}